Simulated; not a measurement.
{"formula": "BaFeN3", "space_group": "Pmc2_1", "property": "refractive index and optical absorption", "method": {"name": "r²SCAN by independent particles, moved to HSE06's gap, without excitons, local fields, phonons or spin–orbit coupling", "program": "dft", "known_error": "We have no test on magnets, and in our tests on 54 other crystals with direct gaps over 1.2 eV, it missed the refractive index measured below the gap by 3% on average."}, "notes": ["In a magnet one shift for all transitions is crude, and those within an ion's own shell, which colour many such crystals, are missing.", "HSE06 can open a false gap in a magnetic chalcogenide, pnictide or intermetallic compound of V, Cr, Fe, Co or Ni that is really a metal, or make a real gap far too wide: in one of our tests three times the measured one.", "The onsets share the error of HSE06's gap. In our tests on 44 magnetic insulators of 3d metals, HSE06 missed the measured gap, mostly an edge of absorption, by 0.7 eV on average, and was usually too wide.", "The remaining notes are on the crystal's structure and ground state.", "r²SCAN can choose the wrong magnetic order, or give one to a crystal that really has none."], "caution": "The crystal's structure or ground state is in some doubt; see the notes after the results.", "structure": {"cell": {"a": 4.003, "b": 7.531, "c": 5.818}, "sites": [["Ba", "2a", 0, 0.2154, 0], ["Fe", "2b", 0.5, 0.1276, 0.4872], ["N", "2b", 0.5, 0.0054, 0.7363], ["N", "2b", 0.5, 0.3523, 0.4243], ["N", "2b", 0.5, 0.4927, 0.914]], "relaxed_in": "r²SCAN", "starting_structure": "a calculated one from the Alexandria database"}, "values": {"refractive_index_at_long_wavelengths": 3.4, "electronic_permittivity": 11.5, "refractive_index_at_589_nm": 2.93, "refractive_index_at_589_nm_by_polarisation": {"along a": 1.36, "along b": 4.67, "along c": 1.98}, "birefringence_at_long_wavelengths": 1.01, "birefringence_at_589_nm": 3.31, "abbe_number": null, "onset_of_direct_absorption_at_1_per_μm_eV": 1.17, "onset_above_band_gap_eV": 0.08, "onset_of_direct_absorption_at_10_per_μm_eV": 1.3, "direct_absorption_at_589_nm_per_μm": 30, "efficiency_of_an_ideal_solar_cell_0.5_μm_thick_by_direct_absorption_percent": 30.8}, "ground_state": {"method": "r²SCAN", "program": "dft", "energy_above_hull_meV_per_atom": 109, "magnetic_order": "antiferromagnetic"}, "notes_on_the_results": {"notes": ["Every transition is moved up by 0.38 eV, which makes the least direct gap 1.09 eV, as in HSE06. That is also its band gap.", "The transition across r²SCAN's least direct gap is weak: its Kane energy 2|p|²/m is 0.03 eV, as a mean over polarisations (0.00 along a, 0.00 along b and 0.09 along c). The first transition at that point whose mean Kane energy is 1 eV or more lies 0.39 eV higher.", "The polarisations' onsets lie close together: their spread, from where one reaches 1 per μm to where all do, is 0.07 eV.", "Up to 8 eV, the mean ε₂, smoothed by 0.1 eV, has peaks of 17 at 1.5 eV, 14 at 3.2 eV and 3.0 at 6.5 eV.", "Light of 589 nm lies above the direct gap, so the index there is the real part of a complex one, which we haven't tested and which can change fast with the wavelength. The mean index doesn't rise from 656 nm to 486, where it is 3.14 and 2.76, so it has no Abbe number.", "Sunlight (AM1.5G) offers 44.4 mA/cm² above the band gap of 1.09 eV, of which a film 500 nm thick on a mirror, with no reflection at its front, absorbs 41.9. With only the radiative loss of a perfect absorber with that gap, a film's efficiency would be 30.8%.", "The remaining notes are on the crystal's structure and ground state.", "The crystal lies 109 meV per atom above another structure of this formula, one from Alexandria in space group Cmcm.", "Without a U, the gap in r²SCAN of a compound with moments on an open d shell can be several times too narrow."]}, "run_times": {"this_property": ["HSE06 single point with band energies, 2 runs (20 atoms, 36 k-points, bands at 7 k-points, spin-polarised): 61 to 68 s each on 16 vCPUs (AMD EPYC).", "PBEsol+U single point, 2 runs (20 atoms, 8 k-points, spin-polarised): 8 to 9 s each on 4 vCPUs (AMD EPYC).", "PBEsol+U search for the lowest filling of the orbitals (20 atoms, 8 k-points, spin-polarised, light settings): 25 s on 4 vCPUs (AMD EPYC).", "r²SCAN single point with independent-particle optics (20 atoms, 120 k-points, 60-point k-mesh for the optics, 192 bands, k·p interpolation between the k-points, spin-polarised): 85 s on 16 vCPUs (AMD EPYC).", "r²SCAN single point with independent-particle optics (20 atoms, 120 k-points, 1 k-point for the optics, 68 empty bands, spin-polarised): 57 s on 16 vCPUs (AMD EPYC).", "Together these used 75 vCPU-minutes."]}}